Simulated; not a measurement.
{"formula": "ZnGeAs2", "space_group": "I-42d", "property": "band gap", "method": {"name": "HSE06, without phonons or spin–orbit coupling, but for the values that name the coupling", "program": "dft", "known_error": "In our tests on 150 semiconductors to which it gave 1 to 4 eV, HSE06 missed the measured gap by 0.3 eV on average, and was up to about 1 eV too narrow in ionic ones."}, "notes": ["In our tests on 16 gaps under 4 eV, HSE06 with the coupling was 0.2 eV narrower than measured on average, and it can be 1 eV narrower in an ionic crystal."], "caution": "The crystal's structure or ground state is in some doubt; see the notes after the results.", "values": {"band_gap_eV": 1.04, "gap_type": "direct", "valence_top_at": "Γ", "conduction_bottom_at": "Γ", "least_direct_gap_eV": 1.04, "band_gap_with_spin_orbit_eV": 0.97}, "measured": ["The measured band gap is about 1.15 eV, at an unstated temperature, by optical absorption and transmission, on an epitaxial film, taken here to be of the form with space group I-42d (Solomon et al., Journal of Applied Physics, 1989).", "A measured gap includes the effects of vibrations and of spin–orbit coupling, which usually narrow it, and an optical one is lower again by the exciton's binding. Where the gap is indirect, a value that isn't said to be direct or indirect may be the lowest direct gap.", "Measured: band gap 1.15 eV.", "Measured: band gap 1.15 eV (chalcopyrite, at Γ)."], "structure": {"cell": {"a": 5.672, "c": 11.203}, "sites": [["Zn", "4a", 0, 0, 0], ["Ge", "4b", 0, 0, 0.5], ["As", "8d", 0.2509, 0.25, 0.125]], "relaxed_in": "r²SCAN", "starting_structure": "a measured one from the Crystallography Open Database"}, "ground_state": {"method": "r²SCAN", "program": "dft", "energy_above_hull_meV_per_atom": 0, "band_gap_eV": 0.6, "magnetic_order": "none"}, "notes_on_the_results": {"notes": ["The gap with spin–orbit coupling is HSE06's, less the 0.07 eV that the coupling takes from the gap in r²SCAN on this structure.", "The remaining notes are on the crystal's structure and ground state.", "Only estimates put some other structures of this formula higher, so one may still be lower. They rest partly on a stored DFT result in the DFT code's r²SCAN+rVV10, shifted by a fit to the scale of the DFT code's r²SCAN, and partly on a structure that a learned potential relaxed, and DFT didn't."]}, "run_times": {"this_property": ["HSE06 single point with band energies (8 atoms, 75 k-points, bands at 2 k-points): 97 s on 16 vCPUs (Intel Xeon).", "r²SCAN+SOC single point with band energies (8 atoms, 75 k-points, with a search for the band edges): 88 s on 16 vCPUs (Intel Xeon).", "Together these used 49 vCPU-minutes.", "Of these, the runs added for a study of the band edges with spin–orbit coupling used 23 vCPU-minutes."]}}